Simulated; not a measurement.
{"step": "(CH3)2NNH2* → N(CH3)2* + NH2*", "face": "HfN(100)", "about": "Part of a network of reactions for the thermal atomic layer deposition of HfN on itself. The slab was cut from the crystal at rev-vdW-DF2's lattice (a = 4.529 Å), and is 6.9 Å thick, with its lowest 50% of atoms held and Hf and N outermost. In rev-vdW-DF2 it had the lowest surface energy of 6 endings with the film's own formula, of 6 low-index faces that aren't polar, each in its smallest cell. In rev-vdW-DF2's tests of this slab with Cl, CO and an adatom, a finer k-mesh than the energies' moved an energy of adsorption by up to 0.02 eV (1.1%), a wider cell (where the site was the same) by 0.01 eV (0.6%), and more held layers by 0.07 eV (3.0%), where the percentages are of those energies' mean size. Its low work function can bring the program's warning of density in the vacuum, but 7.5 Å more vacuum moved the energies of NH₃, NH₂ and Br by at most 0.001 eV (0.1% of their binding). Vibrations are taken on a rigid slab, so by the reduced mass the stretch of a bond to one of its N, other than H's, can be a quarter or more too low.", "method": "Plane-wave PAW DFT in our DFT code. rev-vdW-DF2 made the structures and vibrations, from starts that learned potentials proposed, and r²SCAN+rVV10, optB88-vdW and RPBE are single points on those structures. optB88-vdW is close kin to rev-vdW-DF2, so their agreement shows little, and RPBE has no dispersion, so it binds large fragments too weakly. A star marks what is adsorbed. Each fragment is alone in its cell on a clean face, where a film that grows is crowded and rough. Energies are electronic, with no zero-point energy unless they say so. The slab is Hf40N40, with its lowest 40 atoms held, in a cell of 1.03 nm² by 25 Å, with a dipole correction. Its k-mesh is 2×2 shifted for structures and 3×3 for energies, which are extrapolated from a Gaussian smearing of 0.2 eV. Each energy had a search for lower electronic states. rev-vdW-DF2's also tested for a magnet, and the other methods have spin only where it found one. Wavenumbers are with the slab held still, so by the reduced mass the stretch of a bond to one of its atoms is too low, by up to about half where that atom is much the lighter. Reactants and products are each at their lowest found, and apart, from runs that aren't among those timed here. Free molecules and solids were relaxed in rev-vdW-DF2 too, in cells and meshes of their own, and each method has one cutoff for them and the slab. Atoms count as bonded within 1.22 times the sum of their covalent radii plus 0.1 Å, and hollows of different stacking aren't told apart.", "search": "The learned potential PET-MAD began 18 scans and 40 guesses with the bonds half made, and refined the lowest, which it also tried at 24 other places. Another learned potential climbed from 32 copies of the lowest tops. DFT tried 1 of the lowest paths, and a lower one may exist. Moves between sites and conformers are taken to be faster than the step. One calculator jumped between all these structures, which is the likely cause of any warning on its trajectory's energy.", "known_errors": ["Against 15 barriers of small molecules on Ru, Rh, Ir and NiAl, derived from measurements (three are those of functionals that match molecular beams, one of them RPBE), the mean absolute error was 0.41 eV (46% of the mean size) in rev-vdW-DF2, 0.50 (55%) in r²SCAN+rVV10, 0.35 (39%) in optB88-vdW and 0.16 (18%) in RPBE. On average rev-vdW-DF2 put the 7 from the gas 0.56 eV (77%) too low, the 5 splittings on the surface 0.29 eV (31%) too low and the 3 recombinations 0.28 eV (22%) too high. In rev-vdW-DF2, 29 differences between them of over 0.2 eV (0.87 on average) were 58% off, and 86% had the right sign. So rev-vdW-DF2 missed our pass mark (0.2 eV and 25%, with differences under 50% off and 85% right in sign). RPBE met it. Trends between faces are barely tested. No measured case had a halogen, a precursor or a large ligand, or was on Mo or a silicide.", "A random 162 steps were searched again on PET-MAD alone, about three times as hard and from another seed. In rev-vdW-DF2 its top was over 0.1 eV lower (about 14% of a typical barrier) in 24, and that much higher in 11. Only 10 of the lower ones were converged saddles that lead to the products, and those were at most 0.5 eV lower.", "As a test of the program alone, VASP made r²SCAN+rVV10 single points on the same structures for 1099 steps of smaller fragments without spin. Its barriers differed from our DFT code's by a mean 0.004 eV (0.6% of their mean size), and by at most 0.03."], "outcome": "The top is a saddle that was converged on DFT's forces, with a negative curvature along its mode. DFT relaxations from its two sides gave the structures before and after it. Those could stop at 0.05 eV/Å, so either may be a shelf and no true minimum.", "top_above_the_reactants_eV": {"rev-vdW-DF2": 0.25, "r²SCAN+rVV10": 0.29, "optB88-vdW": 0.2, "RPBE": 0.24, "range": "0.09 eV, 37% of their mean size (0.09 eV without RPBE)"}, "top_above_the_free_molecule_eV": {"rev-vdW-DF2": -1.18, "r²SCAN+rVV10": -1.34, "optB88-vdW": -1.33, "RPBE": -0.04, "range": "1.30 eV, 134% of their mean size (0.16 eV without RPBE)", "signs": "agree"}, "reaction_energy_eV": {"rev-vdW-DF2": -2.49, "r²SCAN+rVV10": -2.87, "optB88-vdW": -2.67, "RPBE": -2.81, "range": "0.38 eV, 14% of their mean size (0.38 eV without RPBE)", "signs": "agree"}, "rates": {"about": "By transition-state theory, at kT/h over the highest in free energy of the top and the two sides, with no tunnelling, diffusion or count of equivalent paths. Where two fragments meet, a constant is per site, and is to be multiplied by both coverages. The adsorbate's atoms vibrate harmonically on a rigid slab, with imaginary modes and those under 50 cm⁻¹ raised to that, which understates the entropy of what is loosely bound.", "°C": [200, 300, 400], "forward": {"rev-vdW-DF2_zero_point_change_to_the_top_eV": -0.09, "rev-vdW-DF2_prefactor_over_the_top_at_300_°C_per_s": "1.5e+13", "log10_rate_constant_per_s": {"rev-vdW-DF2": [11.4, 11.8, 12.1], "r²SCAN+rVV10": [11.1, 11.5, 11.8], "optB88-vdW": [11.9, 12.2, 12.4], "RPBE": [11.5, 11.9, 12.1], "range": [0.8, 0.7, 0.6], "range_without_RPBE": [0.8, 0.7, 0.6]}}, "backward": {"rev-vdW-DF2_zero_point_change_to_the_top_eV": 0.06, "rev-vdW-DF2_prefactor_over_the_top_at_300_°C_per_s": "5.1e+11", "log10_rate_constant_per_s": {"rev-vdW-DF2": [-18.1, -12.9, -9.3], "r²SCAN+rVV10": [-22.4, -16.5, -12.3], "optB88-vdW": [-19.5, -14.1, -10.3], "RPBE": [-21.4, -15.6, -11.6], "range": [4.3, 3.6, 3.0], "range_without_RPBE": [4.3, 3.6, 3.0]}}, "from_the_gas": {"about": "Of an ideal gas that is trapped at every collision, and then either leaves or takes this step, on 15 sites a nm².", "collisions_per_site_and_s_at_10_Pa": [10000.0, 9500.0, 8700.0], "log10_chance_per_collision": {"rev-vdW-DF2": [0.0, 0.0, 0.0], "r²SCAN+rVV10": [0.0, 0.0, 0.0], "optB88-vdW": [0.0, 0.0, 0.0], "RPBE": [-4.2, -4.1, -4.1], "range": [4.2, 4.1, 4.1], "range_without_RPBE": [0.0, 0.0, 0.0]}}}, "in_rev-vdW-DF2": {"apart": {"(CH3)2NNH2*": "N to 1 Hf (×2)", "N(CH3)2*": "N to 1 Hf", "NH2*": "N to 2 Hf"}, "along_the_path": {"before": {"eV_against_the_top_on_the_structures_mesh": -0.24, "parting_N5–N10_Å": 1.47, "bonded": "N to 1 Hf (×2)"}, "top": {"eV_against_the_top_on_the_structures_mesh": 0.0, "parting_N5–N10_Å": 1.72, "bonded": "N to 1 Hf (×2)"}, "after": {"eV_against_the_top_on_the_structures_mesh": -2.74, "parting_N5–N10_Å": 3.28, "bonded": "N to 1 Hf (×2)"}}, "at_the_top": {"bonds_to_the_slab_Å": {"N5–Hf(s)": [2.43], "N10–Hf(s)": [2.37]}, "own_bonds_Å": {"C1–N5": 1.47, "N5–C6": 1.47, "N5–N10": 1.72}, "bader_charge_e": -0.29, "bader_charges_e": {"C1": 0.3, "N5": -0.76, "C6": 0.29, "N10": -0.83}, "work_function_eV": {"clean": 2.87, "with_it": 2.27}, "d_band_centre_of_the_bonded_atoms_when_clean_eV": 1.44, "largest_move_of_a_slab_atom_Å": 0.1, "wavenumbers_cm-1": "694i 63 95 102 180 195 267 279 317 340 409 459 482 872 957 991 996 1065 1132 1161 1177 1363 1380 1412 1423 1428 1444 1475 2874 2876 2938 2944 2961 2972 3264 3369", "structure_Å": "C1 0.00 0.00 3.08; H2 0.38 0.15 4.10; H3 0.56 -0.82 2.60; H4 -1.06 -0.29 3.13; N5 0.11 1.22 2.27; C6 -0.52 2.34 2.96; H7 -0.19 2.43 4.01; H8 -1.62 2.19 2.95; H9 -0.29 3.27 2.42; N10 1.79 1.61 2.20; H11 1.91 2.31 2.95; H12 2.23 0.74 2.54; Hf(s) -0.53 0.97 -0.07; Hf(s) 2.48 1.98 -0.04"}}, "notes": ["No barrier was sought between the gas and its adsorbed state."], "run_times": ["a search for a fragment's poses with the learned potential PET-MAD (92 atoms): 677 s on 16 vCPUs (Intel Xeon).", "a search for a step's saddles with the learned potential PET-MAD (92 atoms): 1,327 s on 16 vCPUs (AMD EPYC).", "rev-vdW-DF2 search for a saddle and its ends in our DFT code, with the learned potential PET-MAD choosing the steps (92 atoms): 695 s on 16 vCPUs (AMD EPYC).", "rev-vdW-DF2 relaxation of a slab in our DFT code (80 atoms): 41 s on 16 vCPUs (AMD EPYC).", "rev-vdW-DF2 single point on a slab in our DFT code, with a search for lower electronic states, 3 runs (80 to 92 atoms): 50 to 835 s each on 16 vCPUs (AMD EPYC, Intel Xeon).", "r²SCAN+rVV10 single point on a slab in our DFT code, with a search for lower electronic states, 2 runs (80 to 92 atoms): 185 to 472 s each on 16 vCPUs (AMD EPYC, Intel Xeon).", "optB88-vdW single point on a slab in our DFT code, with a search for lower electronic states, 2 runs (80 to 92 atoms): 68 to 207 s each on 16 vCPUs (AMD EPYC, Intel Xeon).", "RPBE single point on a slab in our DFT code, with a search for lower electronic states, 2 runs (80 to 92 atoms): 60 to 68 s each on 16 vCPUs (AMD EPYC).", "searches for saddles and their ends with a learned potential, and not DFT (92 atoms): 23 s on one shared H100.", "rev-vdW-DF2 force constants of an adsorbate by finite differences in our DFT code, 2 runs (92 atoms): 644 to 679 s each on 16 vCPUs (AMD EPYC)."]}